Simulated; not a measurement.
{"formula": "Sr3LaBiCu2HgO10", "space_group": "P1", "property": "magnetic ground state among collinear orders", "method": {"name": "r²SCAN+U (U = 3 eV on Cu)", "program": "dft", "known_error": "It can choose the wrong order, or give one to a crystal that really has none, and on three antiferromagnets of divalent Cu in our tests, r²SCAN with a U made the strongest coupling 1.3 to 1.9 times the measured one. Its competing phases and elements may have used any of our builds. Put on one zero, their energies agreed within 0.13 meV per atom in nine of ten, but about one magnetic run in fifty ended in another state."}, "notes": ["The moments are spins alone, and a site's is that within a sphere whose radius is about 0.4 of its atom's shortest bond.", "A label such as Cu1 counts that element's sites, in the structure's order.", "The values with spin–orbit coupling rest on a further run, with no atom moved and the spins started along c. All the others leave it out."], "caution": "Some of these results are doubtful; see the notes after them.", "structure": {"cell": {"a": 3.73, "b": 7.691, "c": 9.685, "alpha": 66.66, "beta": 89.94, "gamma": 89.96}, "sites": [["Sr", "1a", 0, 0, 0], ["Sr", "1a", 0.0001, 0.187, 0.6016], ["Sr", "1a", 1.0001, 0.703, 0.5966], ["La", "1a", 0.9986, 0.492, -0.002], ["Bi", "1a", 0.5308, 0.5943, 0.3031], ["Cu", "1a", 0.4994, 0.3476, 0.7916], ["Cu", "1a", 0.4994, 0.8446, 0.805], ["Hg", "1a", 0.4992, 0.0976, 0.3044], ["O", "1a", 0.4961, 0.2261, 0.0789], ["O", "1a", 0.4942, 0.7006, 0.0711], ["O", "1a", 0.4978, 0.9743, 0.5287], ["O", "1a", 0.4951, 0.4788, 0.5345], ["O", "1a", 0.4999, 0.0942, 0.8007], ["O", "1a", 0.4996, 0.589, 0.8132], ["O", "1a", 0.9805, 0.4127, 0.2983], ["O", "1a", 0.9826, 0.7771, 0.2988], ["O", "1a", 0.9993, 0.8308, 0.8129], ["O", "1a", 0.9994, 0.3489, 0.8072]], "relaxed_in": "r²SCAN+U (U = 3 eV on Cu)", "starting_structure": "a calculated one from the Materials Project"}, "values": {"magnetic_order": "antiferromagnetic", "kind_of_order_is_decided_in_this_method": true, "net_moment_μB_per_formula_unit": 0.0, "site_moments_μB": {"Cu1": [0.57, -0.57], "Cu2": [0.54, -0.54]}, "with_spin_orbit": {"sizes_of_spin_moments_μB": {"Cu": 0.55}}, "without_it_on_the_same_k_points": {"sizes_of_spin_moments_μB": {"Cu": 0.55}}, "list_of_orders": [{"order": "spins opposed in all of the Cu1–Cu1 pairs at 3.71 Å, all of the Cu2–Cu2 pairs at 3.71 Å, all of the Cu1–Cu2 pairs at 3.79 Å, all at 3.84 Å and none at 8.87 Å", "energy_meV_per_magnetic_atom": -61}, {"order": "the ground state's order (spins opposed in all of the Cu1–Cu1 pairs at 3.71 Å, all of the Cu2–Cu2 pairs at 3.71 Å, all of the Cu1–Cu2 pairs at 3.79 Å, all at 3.84 Å and all at 8.87 Å)", "energy_meV_per_magnetic_atom": -60}, {"order": "spins opposed in all of the Cu1–Cu1 pairs at 3.71 Å, all of the Cu2–Cu2 pairs at 3.71 Å, all of the Cu1–Cu2 pairs at 3.79 Å, none at 3.84 Å and all at 8.87 Å", "energy_meV_per_magnetic_atom": -42}, {"order": "parallel spins", "energy_meV_per_magnetic_atom": 0}]}, "ground_state": {"method": "r²SCAN+U", "program": "dft", "energy_above_hull_meV_per_atom": 14}, "notes_on_the_results": {"notes": ["By their coarse meshes of k-points, the list's energies can be several meV off.", "Learned potentials relaxed some other structures of this formula and put them higher, and DFT didn't calculate them, so one may still be lower.", "Spins are opposed in all of the Cu1–Cu1 pairs at 3.73 Å and in all of the Cu2–Cu2 pairs at 3.73 Å. The spins form alternating (1 −2 0) layers, 2.6 Å apart. The pairs that O bridges at over 140° are Cu–O–Cu at 3.73 to 3.88 Å (170 to 179°), all opposed.", "This is the lowest state found from 17 collinear starts. The list's distances and energies, per Cu, are from rougher runs with fewer k-points, on the structure relaxed from parallel spins. With the two compared states relaxed and with the full k-points, this state lies 76 meV per Cu below parallel spins. The order that is lowest in the list ends 1.7 meV per Cu above this one. The list leaves out further states, from −42 up.", "The electrons with a U may settle in several states, and this is the lowest that a search found in this cell.", "The crystal comes out as a metal with its U, which suits insulators: a U favours moments, and an order of charges or orbitals that would open a gap can be missed."]}}